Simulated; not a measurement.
{"formula": "Ta2RuPt6", "space_group": "C2/m", "property": "Mössbauer parameters", "of": {"nucleus": "99Ru"}, "method": {"name": "r²SCAN", "program": "dft", "known_error": "In our tests its isomer shifts missed 11 measured ones by 0.06 mm/s on average, of a range of 1.9."}, "notes": ["The parameters are for atoms at rest. Velocities are for the γ ray of 89.4 keV. The coupling is eQVzz, for the excited level's tabulated quadrupole moment Q of +231 mb (Stone, IAEA, INDC(NDS)-0833, 2021).", "The isomer shift is against Ru metal, from the density at the nucleus by a straight line that is fitted to the measured shifts of 11 sites. Four of those are complex ions, which we calculated in salts of our own choice. We haven't compared this nucleus's calculated couplings with measured ones.", "Spin–orbit coupling is left out, which can move the gradients at and beside Ta and Pt. In our tests it moved some heavy elements' by next to nothing, and Bi's in Bi₂Se₃ by over half."], "structure": {"cell": {"a": 12.034, "b": 3.886, "c": 6.279, "beta": 108.78}, "sites": [["Ta", "4i", 0.4421, 0, 0.6824], ["Ru", "2a", 0, 0, 0], ["Pt", "4i", 0.1027, 0, 0.6668], ["Pt", "4i", 0.2176, 0, 0.3374], ["Pt", "4i", 0.3359, 0, 0.9938]], "relaxed_in": "r²SCAN", "starting_structure": "a calculated one from the Alexandria database"}, "values": {"sites": {"Ru": {"isomer_shift_mm_per_s": -0.24, "quadrupole_coupling_mm_per_s": -0.38, "Vzz_1e21_V_per_m2": -4.9, "asymmetry": 0.39, "Vzz_axis": "at 76° to its shortest bond (to Ta)"}}}, "ground_state": {"method": "r²SCAN", "program": "dft", "energy_above_hull_meV_per_atom": 70, "magnetic_order": "none"}, "notes_on_the_results": {"notes": ["By Löwdin's projections, Ru's d orbitals hold 7.38 electrons, and dxy + dx²−y² − (dxz + dyz)/2 − dz² is −0.02, with z along the axis of Vzz. These counts move charge from anions to cations, so they compare only between sites with like neighbours, and to about 0.03 electron. A positive imbalance makes Vzz more positive, but uneven p orbitals, which aren't counted, often outweigh it."]}, "run_times": {"this_property": ["r²SCAN single point with electric field gradients, 2 runs (9 atoms): 26 s (1,470 k-points) and 33 s (3,087 k-points) on 16 vCPUs (AMD EPYC).", "r²SCAN single point (9 atoms, 640 k-points): 14 s on 16 vCPUs (AMD EPYC).", "Together these used 19 vCPU-minutes."]}}